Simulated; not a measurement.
{"formula": "BiCmO2Cl2", "space_group": "P4mm", "property": "relaxed structure and formation energy", "method": {"name": "r²SCAN", "program": "dft", "known_error": "On compounds of Pa to Cm in our tests, with or without rVV10, it missed over 50 measured formation enthalpies by 0.07 to 0.08 eV per atom and 147 volumes by 2.2% on average."}, "notes": ["DFT took every step of the relaxation. No distortion of lower symmetry was looked for, except any that an order of spins or orbitals brings, so the crystal may be unstable against one.", "The values with spin–orbit coupling rest on a further run, with no atom moved and the spins started along c. All the others leave it out. With Pa to Cm we haven't tested the coupling's effect on the formation energy against measurement, and it can differ much between functionals and between programs.", "The hull is built from a list of measured and predicted phases of these elements, in the same method. Most of those were relaxed by a learned potential and then loosely by DFT, which in a few left the potential's cell as it was.", "In our tests the cohesive energies of Th to Cm missed by up to 1 eV per atom.", "Without spin–orbit coupling, which lowers free atoms of Tl, Pb, Bi and Po, the cohesive energy is too high.", "The density takes Cm's mass number as 247.", "A label such as Cl1 counts that element's sites, in the structure's order.", "Our list of phases has no other structure of this formula, so none was compared.", "Nearly all the compounds of Cm from which the hull is built are copies of like elements' compounds, so a missing competing phase is likelier than usual.", "Curium has no stable isotope, so this crystal is radioactive.", "Its gap is called direct or indirect in the zone of the magnetic cell, which is twice as large as the crystal's primitive cell and folds its bands.", "With spin–orbit coupling a gap in r²SCAN is usually too narrow, so it needn't be nearer the real one than the gap without.", "r²SCAN can choose the wrong magnetic order, or give one to a crystal that really has none."], "values": {"formation_energy_eV_per_atom": -2.344, "energy_above_hull_meV_per_atom": 0, "cohesive_energy_eV_per_atom": 4.73, "band_gap_eV": 2.97, "gap_is_direct": false, "least_direct_gap_eV": 3.15, "density_g_per_cm3": 8.41, "volume_Å3_per_atom": 18.39, "magnetic_order": "antiferromagnetic", "kind_of_order_is_decided_in_this_method": true, "net_moment_μB_per_formula_unit": 0.0, "formation_energy_with_spin_orbit_eV_per_atom": -2.252, "band_gap_with_spin_orbit_eV": 2.18, "dimensions_of_bonding": 3, "is_polar": true, "nearest_neighbours_Å": {"Bi–O": 2.29, "Cm–O": 2.36, "Cm–Cl": 3.01}, "neighbours": {"Bi": "4 O at 2.29 Å and 4 Cl at 3.19 Å [1 more Cl at 3.49 Å]", "Cm": "4 O at 2.36 Å and 5 Cl (4 at 3.01 and 1 at 3.10 Å)", "O": "2 Bi at 2.29 Å and 2 Cm at 2.36 Å", "Cl1": "4 Cm at 3.01 Å", "Cl2": "1 Cm at 3.10 Å and 4 Bi at 3.19 Å"}, "shortest_distances_of_other_pairs_Å": {"Bi–Cm": 3.72, "Bi–Bi": 3.94, "Cm–Cm": 3.94}, "lowest_mixture_of_other_formulas": [{"formula": "BiOCl", "space_group": "P4/nmm", "share_of_atoms": 0.5, "formation_energy_eV_per_atom": -1.415, "structure_is_from": "the Materials Project"}, {"formula": "CmOCl", "space_group": "P4/nmm", "share_of_atoms": 0.5, "formation_energy_eV_per_atom": -3.267, "structure_is_by_analogy": true}], "energy_above_that_mixture_meV_per_atom": -4}, "structure": {"cell": {"a": 3.941, "c": 7.105}, "sites": [["Bi", "1a", 0, 0, 0], ["Cm", "1b", 0.5, 0.5, 0.3472], ["O", "2c", 0.5, 0, 0.1647], ["Cl", "1a", 0, 0, 0.5091], ["Cl", "1b", 0.5, 0.5, 0.7829]], "relaxed_in": "r²SCAN", "before_relaxation": {"source": "a guess, made by putting other elements into another crystal's structure, with its cell estimated from like compounds, by learned potentials and a fit to DFT's volumes", "space_group": "P4mm", "cell": {"a": 3.965, "c": 6.992}, "sites": [["Bi", "1a", 0, 0, 0], ["Cm", "1b", 0.5, 0.5, 0.3468], ["O", "2c", 0.5, 0, 0.1641], ["Cl", "1a", 0, 0, 0.5088], ["Cl", "1b", 0.5, 0.5, 0.7783]]}}, "notes_on_the_results": {"notes": ["Through its 4 O and 4 Cl, Bi shares faces with 4 Bi, edges with 4 Cm, and corners with 4 Bi and 4 Cm. Through its 4 O and 5 Cl, Cm shares faces with 4 Cm, edges with 4 Bi, and corners with 4 Bi and 4 Cm.", "The formation energy is relative to rhombohedral Bi, antiferromagnetic distorted double hcp Cm, O₂ molecules and Cl₂ molecules.", "The relaxed crystal is itself among the listed phases, one built by analogy with a form of NdBiO₂Cl₂.", "Without spin–orbit coupling, a wide gap in r²SCAN of an oxide of Bi is typically within about 10% of the measured edge of absorption."]}, "run_times": {"relaxation_and_ground_state": ["r²SCAN single point, 10 runs (spin-polarised): from 12 s (12 atoms, 4×4×4 k-mesh, light settings) to 31 s (6 atoms, 96 k-points) on 4 vCPUs (Intel Xeon), summing to 2.6 min.", "r²SCAN relaxation (6 atoms, 96 k-points, spin-polarised, 8 steps): 52 s on 4 vCPUs (Intel Xeon).", "r²SCAN relaxation, 3 runs (spin-polarised): from 20 s (6 atoms, 384 k-points, 2 steps) to 53 s (12 atoms, 200 k-points, 4 steps) on 16 vCPUs (Intel Xeon), summing to 95 s.", "r²SCAN single point with band energies, 2 runs (12 atoms, 200 k-points, spin-polarised): 23 s (bands at 28 k-points) and 31 s (bands at 51 k-points) on 16 vCPUs (Intel Xeon).", "r²SCAN single point with band energies (12 atoms, 32 k-points, bands at 9 k-points, spin-polarised): 37 s on 4 vCPUs (Intel Xeon).", "r²SCAN+SOC single point with band energies, 2 runs (12 atoms, 32 k-points): 59 s (bands at 9 k-points) and 2.7 min (with a search for the band edges over many further k-points) on 16 vCPUs (Intel Xeon).", "Together these used 1.9 vCPU-hours."]}}